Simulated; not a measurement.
{"property": "formation energy and charge levels of a defect in a 2D semiconductor or insulator", "host": "monolayer MoTe₂ (2H)", "formula": "MoTe2", "defect": "P on a site of Te", "symbol": "P_Te", "series": ["Atoms on a site of Te, in monolayer MoTe₂, with what is put in changing", "Monolayers with P on the site of an anion, with the host changing"], "method": "Plane-wave PAW DFT in our DFT code, on a free-standing monolayer that repeats only in its plane, with no symmetry and no vibrations. r²SCAN+rVV10 made 62 rough relaxations in a cell of 36 sites at one k-point, from different sites, remade bonds, random moves and net spins, and from the lowest neutral shapes among 120 relaxations in the learned potential PET-MAD and in another. r²SCAN+rVV10 relaxed the lowest few at each charge in the main cell of 108 sites at Γ, and HSE06, which has no dispersion here, relaxed the lowest few of those, and each charge's shape at the next. r²SCAN+rVV10 also tried HSE06's lowest. rev-vdW-DF2 relaxed only r²SCAN+rVV10's lowest, or failing that HSE06's. Each of these three functionals has its own lattice, which is held. Forces were brought under 0.025 eV/Å. The charges from −2 to +2 were tried. The screened hybrid is a single point on HSE06's structure. It is r²SCAN with a share of exact exchange that follows the sheet's calculated screening, from 5% at short range to 100% at long range. Spin–orbit coupling is only in the values that name it, which are single points with any moment along the normal. Each listed charge's lowest state in the main cell was tested by our DFT code's search for lower electronic states. A charged cell is corrected to a lone defect by our own form of the dielectric-slab correction (after Komsa and others, Phys. Rev. X 4, 031044), with r²SCAN+rVV10's static polarisabilities and the far atoms' potentials. The large cell has 243 sites.", "lab_check_and_known_error": "This kind missed its lab check for levels, sites and ionisation energies, and passed it for the type of doping. The levels were measured by tunnelling in Mo and W dichalcogenides on substrates, while these sheets are free, and are themselves uncertain by 0.1 to 0.35 eV. With spin–orbit shifts added, HSE06's one-electron levels missed 21 measured depths by 0.30 eV on average (14% of the gap, against a mark of 10%), mostly by being shallower, and ordered 87% of clearly different pairs rightly. Its charge transition levels missed 12 by 0.29 eV (15%), the screened hybrid's by 0.27 (14%), and both ordered only 55% rightly. HSE06 had the measured type of doping in 24 of 26 cases, and the site, shape or spin in 10 of 14, some of them measured on thicker crystals, and two hosts' ionisation energies missed by 3% on average. Before doubtful measurements were set aside those were 25 of 29, 10 of 15 and, for three hosts, 6%. No formation energy was checked against a measurement. In r²SCAN+rVV10, and mostly in Mo and W dichalcogenides, a cell about twice as large moved formation energies and levels by 0.02 eV on average (under 1% of the mean energy or gap), though a shallow carrier's can move by 0.2. In that functional VASP repeated 49 formation energies to 0.02 eV on average (0.7% of their mean size), and 99 levels to under 0.01 eV (0.3% of the gap). In 59 cases from across this kind, a search with three times the starts found an HSE06 state that was over 0.1 eV lower (4% of a typical gap) at 10 of 195 charges, by up to 0.85 eV, though at none in a Mo or W dichalcogenide.", "definitions": "A defect counts as named while its guests stay near their sites and no other atom leaves its own by most of a bond. Other defects of the same atoms, such as swaps, weren't searched in full. Charge transition levels are thermodynamic, between the lowest shapes and spins found at each charge, and include the weakly screened energy of charging a sheet in vacuum. Of the band gaps, only the screened hybrid's and G₀W₀'s have that energy too, so a level just beyond another method's edge (a negative depth) can be inside a free sheet's gap. The screened hybrid's depths can be a few tenths of an eV too large, as its gap is mostly wider than G₀W₀'s and lacks spin–orbit coupling. A substrate or a dielectric would narrow the gap, and make donors and acceptors shallower. A carrier spreads over the cell if its mean weight on the outer half of the atoms is over 60% of that on all. A charge that is only such a carrier isn't counted, and a method that doesn't hold a charge has no value for its levels. A defect that is positive at mid-gap acts as a donor, and one that is negative as an acceptor, while a neutral one may still be a deep trap. There two charges are given where a level lies within 0.1 eV, and a neutral defect's spread carrier counts as given up. The screening length is 2π times the in-plane polarisability. One-electron levels are Kohn–Sham eigenvalues above that method's valence band, aligned by the far atoms with no charge correction. They're among the ten bands on either side of the last filled one, less those that spread over the cell. Without spin or spin–orbit coupling each holds two electrons. HSE06's solid reservoirs have r²SCAN+rVV10's cells, which are scaled to its own minimum unless they hold layers, chains or molecules. In a limit that is rich in one of the host's elements, the monolayer sets the other's, and no further compound is considered. A method in which the monolayer is unstable against its elements has no such limits. Heights count from the bent sheet, and nearest atoms are in Å from the defect's middle, with z along the normal. Moments are Hirshfeld's. A small v is a vacancy.", "notes": ["At the charge +2, r²SCAN+rVV10 didn't hold a further hole at the defect.", "At the charge -2, r²SCAN+rVV10 didn't hold a further electron at the defect.", "In HSE06 the charge +1 is stable over less than 0.15 eV, which is within the method's error."], "host_values": {"lattice_constants_Å": {"HSE06": [3.512], "r²SCAN+rVV10": [3.54], "rev-vdW-DF2": [3.538]}, "bonds_in_HSE06_Å": {"Mo–Te": [2.7]}, "band_gap_eV": {"HSE06": 1.57, "screened hybrid": 1.9, "r²SCAN+rVV10": 1.17, "rev-vdW-DF2": 1.11, "r²SCAN+rVV10 with spin–orbit coupling": 1.04, "G₀W₀ from r²SCAN, on HSE06's structure": 1.67}, "valence_band_from_the_vacuum_eV": {"HSE06": -5.22, "screened hybrid": -5.4, "r²SCAN+rVV10": -5.08, "rev-vdW-DF2": -5.08, "r²SCAN+rVV10 with spin–orbit coupling": -4.95}, "static_screening_length_in_r²SCAN+rVV10_Å": 67.6, "carriers_trapped_by_the_perfect_sheet": {"about": "In the same cells and methods, the sheet with no defect was searched for a pair of holes or of electrons that traps itself, from joined atoms and broken bonds, and in HSE06 for a single carrier, from a few distortions. A positive depth means that they are lower trapped than in the band, and a negative one that the state is metastable. No barrier to trapping was calculated, and none of this was checked against a measurement.", "states": [{"carriers": "an electron", "structure_in_HSE06": "No bond is made or broken. The largest moment is 0.78 μB, on Mo.", "transition": "(0/-1)", "below_the_conduction_band_eV": {"HSE06": -0.06, "screened hybrid": 0.02}}, {"carriers": "two electrons", "structure_in_HSE06": "No bond is made or broken. The largest moment is 0.80 μB, on Mo.", "transition": "(0/-2)", "below_the_conduction_band_eV": {"HSE06": -0.33, "screened hybrid": -0.24}}]}, "formation_energy_eV_per_formula_unit": {"HSE06": -1.0, "r²SCAN+rVV10": -0.66, "rev-vdW-DF2": -0.53}}, "formation_energy_when_neutral_eV": {"from black P and solid Te (P3_121)": {"HSE06": 0.68, "r²SCAN+rVV10": 0.61, "rev-vdW-DF2": 0.56, "r²SCAN+rVV10 in the large cell": 0.61}, "on the two limits": "They are lower bounds, since a guest's own compounds with the host's elements may form first, which can raise them by several eV.", "Mo-rich, with P from black P": {"HSE06": 0.18, "r²SCAN+rVV10": 0.28, "rev-vdW-DF2": 0.29}, "Te-rich, with P from black P": {"HSE06": 0.68, "r²SCAN+rVV10": 0.61, "rev-vdW-DF2": 0.56}}, "charge_with_the_Fermi_level_at_mid_gap": {"HSE06": "-1", "screened hybrid": "0 or -1", "r²SCAN+rVV10": "0 or -1", "rev-vdW-DF2": "0 or -1"}, "charges_stable_within_the_gap": {"HSE06": [1, 0, -1], "screened hybrid": [1, 0, -1]}, "charge_transition_levels": [{"transition": "(+1/0)", "from_the_vacuum_eV": {"HSE06": -5.15, "screened hybrid": -5.18, "r²SCAN+rVV10": -5.18, "rev-vdW-DF2": -5.19, "r²SCAN+rVV10 with spin–orbit coupling": -5.17, "r²SCAN+rVV10 in the large cell": -5.18}, "above_the_valence_band_eV": {"HSE06": 0.07, "screened hybrid": 0.22, "r²SCAN+rVV10": -0.1, "rev-vdW-DF2": -0.11, "r²SCAN+rVV10 with spin–orbit coupling": -0.22, "r²SCAN+rVV10 in the large cell": -0.11}, "below_the_conduction_band_eV": {"HSE06": 1.5, "screened hybrid": 1.68, "r²SCAN+rVV10": 1.27, "rev-vdW-DF2": 1.21, "r²SCAN+rVV10 with spin–orbit coupling": 1.26, "r²SCAN+rVV10 in the large cell": 1.28}}, {"transition": "(0/-1)", "from_the_vacuum_eV": {"HSE06": -4.54, "screened hybrid": -4.53, "r²SCAN+rVV10": -4.54, "rev-vdW-DF2": -4.62, "r²SCAN+rVV10 with spin–orbit coupling": -4.52, "r²SCAN+rVV10 in the large cell": -4.55}, "above_the_valence_band_eV": {"HSE06": 0.67, "screened hybrid": 0.87, "r²SCAN+rVV10": 0.54, "rev-vdW-DF2": 0.46, "r²SCAN+rVV10 with spin–orbit coupling": 0.42, "r²SCAN+rVV10 in the large cell": 0.53}, "below_the_conduction_band_eV": {"HSE06": 0.9, "screened hybrid": 1.03, "r²SCAN+rVV10": 0.64, "rev-vdW-DF2": 0.65, "r²SCAN+rVV10 with spin–orbit coupling": 0.61, "r²SCAN+rVV10 in the large cell": 0.65}}], "agreement_of_the_methods": "HSE06, r²SCAN+rVV10 and rev-vdW-DF2 agree on the sign of the formation energy from the elements, and span 0.12 eV, or 18% of the largest. HSE06, screened hybrid, r²SCAN+rVV10 and rev-vdW-DF2 agree on its charge at mid-gap, though a level lies close to there. From the vacuum, the 4 functionals' (+1/0) levels span 0.04 eV, or 3% of HSE06's gap. From the vacuum, the 4 functionals' (0/-1) levels span 0.09 eV, or 6% of HSE06's gap.", "states": [{"charge": 1, "method": "HSE06", "net_spin_μB": 0, "structure": "One P lies 0.97 Å inwards from a site of Te, with 3 Mo at 2.34 Å and 1 Te at 2.58 Å.", "Bader_charges_e": ["P -0.48"], "one_electron_levels_in_the_gap_eV": {"HSE06": ["1.08: empty, 38% on Mo, 32% on Te, 30% on P"], "r²SCAN+rVV10 with spin–orbit coupling": ["0.54 (×2): empty"]}, "charge_correction_eV": 0.66, "nearest_atoms": ["P 0.00 0.00 0.77", "Mo 0.00 -2.18 -0.09", "Mo -1.88 1.09 -0.09", "Mo 1.88 1.09 -0.09", "Te 0.00 0.00 -1.82", "Te 1.75 -3.03 1.77", "Te -1.75 3.02 1.77", "Te 3.49 0.00 1.77", "Te 1.75 3.02 1.77", "Te -1.75 -3.03 1.77", "Te -3.49 0.00 1.77", "Mo 0.00 3.98 -0.05", "Mo -3.44 -1.99 -0.05", "Mo 3.44 -1.99 -0.05"]}, {"charge": 0, "method": "HSE06", "net_spin_μB": 1, "structure": "One P lies 0.55 Å inwards from a site of Te, with 3 Mo at 2.37 Å.", "largest_moments_μB": ["P 0.40", "Mo 0.07", "Mo 0.07", "Mo 0.07", "Mo 0.07", "Mo 0.07", "Mo 0.07"], "Bader_charges_e": ["P -0.55"], "one_electron_levels_in_the_gap_eV": {"HSE06": ["0.80: down, empty, 41% on Mo, 30% on P, 28% on Te"], "r²SCAN+rVV10 with spin–orbit coupling": ["0.36: empty"]}, "nearest_atoms": ["P 0.00 0.00 1.19", "Mo 0.00 -1.99 -0.08", "Mo -1.73 1.00 -0.08", "Mo 1.73 1.00 -0.08", "Te 0.00 0.00 -1.93", "Te -1.73 3.00 1.74", "Te 1.73 -3.00 1.74", "Te 3.46 0.00 1.74", "Te 1.73 3.00 1.74", "Te -1.73 -3.00 1.74", "Te -3.46 0.00 1.74"]}, {"charge": -1, "method": "HSE06", "net_spin_μB": 0, "structure": "One P lies 0.34 Å inwards from a site of Te, with 3 Mo at 2.43 Å.", "Bader_charges_e": ["P -0.62"], "one_electron_levels_in_the_gap_eV": {"HSE06": ["0.07: filled, 48% on Mo, 28% on P, 24% on Te"], "r²SCAN+rVV10 with spin–orbit coupling": ["0.02 (×2): filled"]}, "charge_correction_eV": 0.66, "nearest_atoms": ["P 0.00 0.00 1.38", "Mo 0.00 -1.92 -0.11", "Mo -1.67 0.96 -0.10", "Mo 1.67 0.96 -0.10", "Te 0.00 0.00 -2.00", "Te -1.72 2.97 1.72", "Te 1.71 -2.97 1.72", "Te 1.72 2.97 1.72", "Te -1.71 -2.97 1.72", "Te -3.43 0.01 1.72", "Te 3.43 0.01 1.72"]}], "lowest_neutral_shapes_of_the_search": [{"method": "r²SCAN+rVV10, roughly, in the small cell", "above_the_lowest_eV": 0.0, "net_spin_μB": 1, "structure": "One P lies 0.52 Å inwards from a site of Te, with 3 Mo at 2.38 Å."}, {"method": "r²SCAN+rVV10, roughly, in the small cell", "above_the_lowest_eV": 2.2, "net_spin_μB": 1, "structure": "One Mo lies 0.09 Å from the sheet's middle plane, in a hollow, with 2 Mo at 2.67 Å, 6 Te at 2.71 (×4) and 2.96 (×2) Å and 1 P at 2.83 Å. One P lies 0.22 Å along the normal and 1.36 Å sideways from a site of Mo, with 1 Te at 2.45 Å and 3 Mo at 2.45 (×2) and 2.83 Å. From it, that site's other neighbours are 4 Te at 3.55 (×2), 3.61 and 3.64 Å. A site of Te is empty, and around it Mo–Mo is 3.40 Å, against 3.54 Å in the perfect sheet. Those two sites are 2.72 Å apart."}, {"method": "r²SCAN+rVV10, roughly, in the small cell", "above_the_lowest_eV": 2.23, "net_spin_μB": 1, "structure": "One Mo lies in the sheet's middle plane, in a hollow, with 2 Mo at 2.62 Å and 6 Te at 2.69 (×4), 2.86 and 2.89 Å. One P lies 0.85 Å inwards from a site of Te, with 2 Mo at 2.42 Å and 1 Te at 2.50 Å. A site of Mo is empty, and around it Te–Te is 3.57 (×2), 3.61 (×2), 3.77 and 3.83 Å, against 3.54 and 3.59 Å in the perfect sheet. Those two sites are 2.72 Å apart."}], "run_times": ["r²SCAN+rVV10 single point in our DFT code (36 atoms): 14 s on 4 vCPUs (AMD EPYC).", "r²SCAN+rVV10 rough relaxations of the search, up to eight in turn, in our DFT code, 17 runs (36 atoms): 44 to 2,151 s each on 4 vCPUs (AMD EPYC, Intel Xeon).", "relaxations with a learned potential, and not DFT (36 atoms): 8 s on one shared H100.", "relaxations with the learned potential PET-MAD, and not DFT (36 atoms): 51 s on 16 vCPUs (AMD EPYC).", "r²SCAN+rVV10 single point in our DFT code, 5 runs (108 atoms): 43 to 118 s each on 16 vCPUs (AMD EPYC).", "r²SCAN+rVV10 relaxation in our DFT code, 7 runs (108 atoms): 73 to 572 s each on 16 vCPUs (AMD EPYC, Intel Xeon).", "HSE06 single point in our DFT code (108 atoms): 14 s on one H100.", "HSE06 relaxation in our DFT code, 5 runs (108 atoms): 12 to 21 s each on one H200.", "HSE06 relaxation in our DFT code, 2 runs (108 atoms): 18 to 22 s each on one H100.", "HSE06 search for a lower electronic state in our DFT code, 3 runs (108 atoms): 54 to 61 s each on one H200.", "r²SCAN+rVV10 search for a lower electronic state in our DFT code, 3 runs (108 atoms): 233 to 475 s each on 16 vCPUs (AMD EPYC).", "screened hybrid single point in our DFT code (108 atoms): 31 s on one H200.", "screened hybrid single point with a search for a lower electronic state in our DFT code, 2 runs (108 atoms): 55 to 116 s each on one H200.", "rev-vdW-DF2 single point in our DFT code (108 atoms): 26 s on 16 vCPUs (AMD EPYC).", "rev-vdW-DF2 relaxation with a search for a lower electronic state in our DFT code, 3 runs (108 atoms): 51 to 202 s each on 16 vCPUs (AMD EPYC).", "r²SCAN+rVV10 spin–orbit single point in our DFT code (108 atoms): 15 s on one H200.", "r²SCAN+rVV10 spin–orbit single point with a search for a lower electronic state in our DFT code, 3 runs (108 atoms): 21 to 41 s each on one H200.", "r²SCAN+rVV10 single point in our DFT code (243 atoms): 141 s on 32 vCPUs (AMD EPYC).", "r²SCAN+rVV10 relaxation in our DFT code, 3 runs (243 atoms): 18 to 28 s each on one H200.", "screened hybrid single point with a search for a lower electronic state in our DFT code (108 atoms): 55 s on one H100."]}